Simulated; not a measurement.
{"formula": "YOF", "space_group": "Pnma", "property": "point defect", "of": {"defect": "Mg on Y's site"}, "method": {"name": "r²SCAN supercell at one k-point, searched from several starting structures in PBEsol, corrected for its size, and set against HSE06's band edges", "program": "VASP 6.6.1, with our DFT code for the band edges and the permittivity, and pydefect 0.10.1 for the correction", "known_error": "Twenty-four acceptors' levels were 0.26 eV from measured ones on average, and mostly too deep, and localised holes were up to 0.8 eV too deep; formation energies were 0.5 eV off for Schottky and Frenkel pairs, nearly all in halides, and a like calculation of neutral oxygen vacancies was 0.8 eV off."}, "notes": ["Charges from +1 to −1 were calculated, in a supercell of 96 atoms whose images lie 11.0 Å apart. There, at one mean-value k-point, away from Γ, VASP relaxed nine defect structures with PBEsol, and then, with r²SCAN, the best at each charge that the defect held. A relaxation stops, often at its first step in the second functional, once it is predicted to gain under 4 meV more in the first or 8 meV in the second, and that gain is counted. One that runs out of steps may have up to 50 meV left. The size correction (after Kumagai and Oba) uses a static permittivity of 8.4 to 13.8 by axis.", "The remaining notes are on the crystal's structure and ground state.", "The gap in r²SCAN is typically 20 to 30% too narrow, by our tests."], "caution": "Some of these results are doubtful; see the notes after them.", "values": {"host_band_gap_eV": 6.66, "stable_charges": [0, -1], "further_charges_may_be_stable": true, "transition_levels": [{"charges": "0/-1", "above_valence_band_eV": 1.43, "below_conduction_band_eV": 5.23, "kind": "hole localised at the defect"}], "formation_energy_with_fermi_level_at_valence_band_top_eV": {"0": 2.3, "-1": 3.73}, "formation_energy_with_fermi_level_in_mid_gap_eV": 0.4, "growth_for_these_energies": {"favours_the_defect": "most", "chemical_potentials_from_elements_at_0_K_eV": {"Mg": -4.85, "Y": -8.11}, "in_equilibrium_with": ["O₂ gas at 1000 K and 1 bar", "solid MgO from the Materials Project", "solid Y₃O₂F₅ (structure by analogy)"]}, "unpaired_electrons": {"0": 1, "-1": 0}, "capture_of_a_carrier": {"charge_before": 0, "captures": "electron", "zero_phonon_line_eV": 5.23, "relaxation_energy_eV": 1.56, "mean_phonon_energy_meV": 55, "huang_rhys_factor": 28.5, "classical_barrier_to_nonradiative_capture_eV": 2.15, "emission_peak_if_radiative_eV": 3.66, "emission_width_at_300_K_eV": 0.78}}, "structure": {"cell": {"a": 10.961, "b": 3.697, "c": 4.064}, "sites": [["Y", "4c", 0.1014, 0.25, 0.2467], ["O", "4c", 0.0165, 0.25, 0.7449], ["F", "4c", 0.2736, 0.25, 0.5884]], "relaxed_in": "r²SCAN", "starting_structure": "a calculated one from the Alexandria database"}, "ground_state": {"method": "r²SCAN", "program": "our DFT code", "energy_above_hull_meV_per_atom": 19, "magnetic_order": "none"}, "notes_on_the_results": {"notes": ["Aligned by the mean electrostatic potential, HSE06's valence-band top lies 0.73 eV below r²SCAN's, and its conduction-band bottom 0.32 eV above r²SCAN's, whose gap is 5.61 eV with the supercell's settings. Unless it is said below, a deep level stays put while those edges move, so its depth changes by that edge's shift.", "At the level (0/−1) the hole is localised on a pair of O that were 2.72 Å apart. Its energy is taken from the orbital that it empties, in the distorted cell with that orbital filled, since r²SCAN would spread it out, and moves with the valence-band top from r²SCAN to HSE06. It isn't known whether the defect can turn positive, since no starting structure put a second hole into the first one's distortion.", "At a charge of −1, it has 4 O at 2.07 Å, where Y had 4 O at 2.23 to 2.26 Å and 3 F at 2.34 to 2.39 Å (of which 3 F are now 2.69 to 2.75 Å away), and lies 0.4 Å off the site. At a charge of 0 the defect has the localised hole. It is shared by two O, which close from 2.72 to 2.38 Å and hold 42% and 35% of its orbital.", "At a charge of 0 the defect can capture an electron from the conduction-band bottom, which frees 5.23 eV. The atoms then move, by 3.0 amu^½ Å in mass-weighted distance, and give 1.56 eV to phonons, so the emission peaks at 3.66 eV. Of that relaxation, 0.41 eV is the correction for the cell's size, mostly for the ions' polarisation beyond it. The motion and its forces are only those within the cell. By the forces that set off that motion, the phonons' mean energy is 55 meV, and so the Huang–Rhys factor is 28. That makes the band 0.69 eV wide at half its height in the cold, and 0.78 eV at 300 K. The two states' parabolas cross 2.2 eV up, which is the classical barrier to capture without light. Any error in HSE06's gap passes into these energies. Stiff modes rule the phonons' mean energy, so the Huang–Rhys factor is a lower bound. The electron is taken from its band's edge, though by this method it first traps itself in this crystal, by 0.69 eV, which would lower the zero-phonon line by as much. In our tests in GaN, this method's emission peaks were 0.15 to 0.9 eV too low.", "By this method a hole also traps itself in the perfect crystal, by 0.75 eV, so no more than the rest of its depth binds it to the defect.", "F₂ and O₂ are taken as no richer than at 1000 K and 1 bar, and all else is at 0 K. With the Fermi level less than 2.93 eV below the conduction-band bottom its energy is below zero, so it would form until it had pushed the Fermi level back.", "Only the nearest neighbours are listed, so longer bonds may be left out. HSE06 often makes so wide a gap too narrow, by a few tenths of an eV or, in the widest, by over 2 eV, so levels may lie further from one edge or both than is given, and one just inside the true gap may be missed. The edges' error also passes into the formation energies of charged states, and of those with a shallow or localised carrier.", "The remaining notes are on the crystal's structure and ground state.", "The crystal lies 19 meV per atom above another structure of this formula, a measured one (COD 2106385) in space group R-3m."]}, "run_times": {"this_property": ["Our DFT code, r²SCAN single point (12 atoms, 60 k-points): 7 s on 4 vCPUs (AMD EPYC).", "Our DFT code, HSE06 single point (12 atoms, 36 k-points): 25 s on 16 vCPUs (AMD EPYC).", "Our DFT code, r²SCAN single point with band energies (12 atoms, 120 k-points, bands at 4 k-points): 13 s on 4 vCPUs (AMD EPYC).", "Our DFT code, r²SCAN DFPT Γ-point phonons, permittivity and Born charges with their ground state (12 atoms, 60 k-points, further k-points of its own for the field's response): 19 s on 16 vCPUs (AMD EPYC).", "pydefect, finite-size charge corrections, 15 runs: 2 to 4 s each on 4 vCPUs (AMD EPYC), summing to 40 s.", "Its runs, timed or not, include those on the perfect crystal, and any on an element, but not those behind its hull of competing phases."]}}